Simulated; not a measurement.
{"formula": "FeIn(BO3)2", "space_group": "R-3", "property": "effective masses", "method": {"name": "r²SCAN+U without spin–orbit coupling or phonons, as the bare bands' conductivity masses, averaged over each edge's carriers at 300 K", "program": "The DFT code and BoltzTraP2 26.3.1"}, "notes": ["A carrier's mass is the harmonic mean over directions.", "The distance to the next band is the least at one k-point, among the states within 0.1 eV of the edge.", "The masses are averaged over magnetic domains.", "Spin–orbit coupling on its heavy atoms can change the masses markedly.", "The moments are held in their order, which a real crystal may have lost at 300 K. Another order, even of nearly the same energy, can halve or double a heavy mass.", "These masses can depend strongly on the U, and with the same U two codes differed by a quarter in one of our tests. Real carriers in such a crystal may hop as small polarons, which are left out.", "The remaining notes are on the crystal's structure and ground state.", "In our tests on oxides, the gap in r²SCAN with a U missed measured ones by 0.5 eV on average, and was about as often too wide as too narrow.", "r²SCAN+U can choose the wrong magnetic order, or give one to a crystal that really has none."], "caution": "Some of these results are doubtful; see the notes after them.", "values": {"electron_mass_mₑ": 22, "electron_masses_by_direction_mₑ": {"in the ab plane": 25, "along c": 18}, "electron_density_of_states_mass_mₑ": 18, "effective_density_of_conduction_states_at_300_K_per_cm3": 1.9e+21, "distance_to_the_next_conduction_band_of_its_spin_eV": 0.0, "hole_mass_mₑ": 2.0, "hole_masses_by_direction_mₑ": {"in the ab plane": 1.6, "along c": 4.3}, "hole_density_of_states_mass_mₑ": 2.5, "effective_density_of_valence_states_at_300_K_per_cm3": 1e+20, "distance_to_the_next_valence_band_of_its_spin_eV": 0.22}, "structure": {"cell": {"a": 4.74, "c": 15.019}, "sites": [["Fe", "3a", 0, 0, 0], ["In", "3b", 0, 0, 0.5], ["B", "6c", 0, 0, 0.2541], ["O", "18f", 0.0162, 0.2981, 0.7468]], "relaxed_in": "r²SCAN+U (U = 2.5 eV on Fe)", "starting_structure": "a calculated one, made by putting other elements into a structure from the Materials Project or the Crystallography Open Database and relaxing it with the learned potential PET-OMat"}, "ground_state": {"method": "r²SCAN+U", "program": "dft", "energy_above_hull_meV_per_atom": 3, "magnetic_order": "antiferromagnetic"}, "notes_on_the_results": {"notes": ["The magnetic cell is twice as large as the crystal's primitive cell. That folds the bands, so the next band can be the same one, brought from another wavevector."], "on_the_method": {"known_error": "We have no test on magnets or on bands as narrow as its electrons', whose masses depend strongly on the functional and the U, and whose real carriers often hop as small polarons."}}, "run_times": {"this_property": ["r²SCAN+U single point with band energies, 5 runs (20 atoms, 216 k-points, spin-polarised): from 28 s (bands at 141 k-points) to 53 s (bands at 320 k-points) on 16 vCPUs (AMD EPYC), summing to 3.4 min.", "BoltzTraP2, band interpolation and Boltzmann transport (20 atoms, 14 bands, 656 irreducible k-points): 16 s on 4 vCPUs (AMD EPYC).", "Together these used 55 vCPU-minutes."]}}